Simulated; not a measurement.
{"formula": "MnIn2Br6Cl2", "space_group": "C2/m", "property": "electric field gradients and quadrupole couplings", "method": {"name": "r²SCAN+U+rVV10 (U = 1.7 eV on Mn)", "program": "dft", "known_error": "In our tests on 74 crystals, none a known magnet or with a U, 83 quadrupole couplings lay typically 10% from the measured ones, but small ones can be far off, and in four salts with nearly degenerate d orbitals Fe's Mössbauer splittings were mostly 1.6 to 3 times too large."}, "notes": ["The gradients are for atoms at rest. Vzz is the tensor's principal value of largest size. A coupling is the size of eQVzz/h, for the isotope's tabulated quadrupole moment Q (Stone, IAEA, INDC(NDS)-0833, 2021). A site's number counts its element's sites in the structure's order.", "Spin–orbit coupling is left out, which can move the gradients at and beside In. In our tests it moved some heavy elements' by next to nothing, and Bi's in Bi₂Se₃ by over half.", "The gradients are those of the magnetic state, whose order, uneven filling of the orbitals or slight distortion can give a site a gradient or an asymmetry that the structure's symmetry forbids. Where it makes a site's atoms differ, the largest is given. An NQR line leaves out the hyperfine field of that order, which would split it.", "The remaining notes are on the crystal's structure and ground state.", "In our tests on five chlorides and bromides, the gap in r²SCAN with a U was up to 1.5 eV too narrow.", "r²SCAN+U+rVV10 can choose the wrong magnetic order, or give one to a crystal that really has none."], "caution": "The crystal's structure or ground state is in some doubt; see the notes after the results.", "values": {"sites": {"Mn": {"Vzz_1e21_V_per_m2": 0.25, "asymmetry": 0.31, "isotope": "55Mn", "quadrupole_coupling_size_MHz": 2.03, "highest_NQR_line_MHz": 0.597}, "In": {"Vzz_1e21_V_per_m2": -7.96, "asymmetry": 0.5, "isotope": "115In", "quadrupole_coupling_size_MHz": 149, "highest_NQR_line_MHz": 24.3}, "Br1": {"Vzz_1e21_V_per_m2": 44.9, "asymmetry": 0.06, "isotope": "79Br", "quadrupole_coupling_size_MHz": 335, "highest_NQR_line_MHz": 168}, "Br2": {"Vzz_1e21_V_per_m2": 30.3, "asymmetry": 0.76, "isotope": "79Br", "quadrupole_coupling_size_MHz": 226, "highest_NQR_line_MHz": 124}, "Cl": {"Vzz_1e21_V_per_m2": 15.9, "asymmetry": 0.46, "Vzz_axis": "towards a neighbouring In", "isotope": "35Cl", "quadrupole_coupling_size_MHz": 31.3, "highest_NQR_line_MHz": 16.2}}}, "structure": {"cell": {"a": 14.033, "b": 7.738, "c": 6.411, "beta": 95.09}, "sites": [["Mn", "2a", 0, 0, 0], ["In", "4i", 0.1714, 0, 0.6121], ["Br", "4i", 0.3445, 0, 0.7145], ["Br", "8j", 0.0778, 0.2443, 0.7658], ["Cl", "4i", 0.1585, 0, 0.2339]], "relaxed_in": "r²SCAN+U+rVV10 (U = 1.7 eV on Mn)", "starting_structure": "a calculated one from the Open Quantum Materials Database"}, "ground_state": {"method": "r²SCAN+U+rVV10", "program": "dft", "energy_above_hull_meV_per_atom": 92, "magnetic_order": "antiferromagnetic"}, "notes_on_the_results": {"notes": ["By Löwdin's projections, Cl's p orbital along the axis of Vzz holds 1.66 electrons, and the two across it 1.91 each on average. These counts move charge from anions to cations, so they compare only between sites with like neighbours, and to about 0.03 electron. In our tests such counts followed large changes of a gradient, but not always those of about 10%.", "The remaining notes are on the crystal's structure and ground state.", "The crystal's relaxation moved far from the starting structure."]}, "run_times": {"this_property": ["r²SCAN+U+rVV10 single point with electric field gradients (22 atoms, 64 k-points, spin-polarised): 87 s on 16 vCPUs (Intel Xeon).", "r²SCAN+U+rVV10 single point (22 atoms, 64 k-points, spin-polarised): 2.0 min on 16 vCPUs (Intel Xeon).", "Together these used 55 vCPU-minutes."]}}